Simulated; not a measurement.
{"material": "amorphous Ge₈₄Pb₁₆ oxide", "nominal_atomic_percent": {"Ge": 29.58, "O": 64.79, "Pb": 5.63}, "how_its_cells_were_made": "The learned potential PET-MAD-S 1.6 cooled 6 melts of about 100 atoms (starting temperature 3100 to 3700 K) at 69 to 80 K/ps, with its pressure corrected to DFT's, to 45% of their starting temperature, and then to 300 K in a few ps. VASP, in r²SCAN+rVV10 without spin, then relaxed each glass's atoms and volume at 0 K. Springs kept the hot anions from pairing. So fast a quench leaves more disorder than a real glass has, and the composition may really crystallise or unmix.", "cell": "Number 2 of 6. One cell's values scatter about the glass's.", "atoms_in_the_cell": {"Ge": 30, "O": 65, "Pb": 5}, "structure": {"method": "A learned potential's quench, last relaxed in r²SCAN+rVV10 by our DFT code.", "cubic_cell_side_angstrom": 11.381, "positions_angstrom": {"Ge": [[4.21, 9.74, 10.12], [9.03, 4.71, 9.83], [2.78, 0.69, 4.92], [3.08, 3.94, 4.97], [10.87, 11.3, 10.69], [1.73, 5.33, 7.67], [2.62, 3.59, 10.32], [0.35, 10.02, 4.34], [8.08, 3.21, 5.06], [10.81, 7.8, 6.7], [8.88, 0.03, 5.07], [2.64, 8.01, 3.87], [10.22, 4.89, 6.65], [9.2, 10.05, 8.04], [3.53, 7.78, 0.97], [5.18, 2.41, 9.08], [1.96, 1.09, 0.61], [6.94, 11.14, 10.11], [5.12, 3.51, 0.64], [10.35, 9.0, 1.59], [4.9, 7.08, 5.61], [4.62, 0.74, 2.09], [1.65, 5.61, 2.53], [3.16, 8.03, 8.05], [10.31, 5.71, 1.11], [7.7, 4.35, 2.09], [8.75, 2.03, 11.38], [4.77, 0.14, 7.47], [6.97, 9.38, 6.01], [5.59, 4.15, 6.64]], "O": [[1.56, 4.34, 9.19], [7.79, 5.67, 10.48], [3.46, 2.26, 9.55], [3.35, 8.74, 2.43], [10.24, 11.16, 4.01], [5.71, 10.16, 10.91], [2.95, 8.97, 11.1], [3.8, 11.02, 8.94], [8.26, 8.83, 6.99], [1.89, 9.16, 8.48], [7.79, 0.6, 11.35], [2.9, 6.4, 8.64], [1.18, 0.75, 2.09], [5.92, 10.33, 7.01], [3.35, 11.26, 6.37], [10.45, 5.06, 10.88], [8.81, 5.7, 1.98], [8.01, 10.02, 9.35], [10.85, 9.69, 11.37], [9.18, 11.38, 6.8], [4.62, 8.46, 8.98], [8.56, 2.94, 1.47], [6.19, 4.72, 1.31], [6.17, 0.82, 8.94], [0.47, 4.36, 6.83], [5.13, 7.41, 0.55], [1.31, 6.87, 3.7], [10.86, 9.17, 5.64], [2.32, 2.38, 5.17], [3.89, 0.37, 3.65], [3.91, 4.5, 11.17], [7.57, 10.32, 4.65], [6.16, 8.17, 5.06], [4.81, 3.71, 5.12], [3.58, 0.39, 0.67], [5.36, 4.06, 8.4], [2.54, 4.33, 3.35], [10.38, 8.65, 8.23], [0.16, 4.85, 2.05], [2.93, 5.01, 6.37], [0.82, 6.95, 7.43], [4.65, 2.52, 1.99], [1.78, 2.82, 0.26], [5.94, 2.68, 10.72], [6.11, 11.34, 2.1], [10.33, 1.27, 0.26], [7.37, 4.14, 3.78], [3.95, 6.8, 4.18], [9.41, 5.08, 8.18], [1.24, 0.26, 10.56], [7.18, 3.43, 6.51], [0.27, 9.33, 2.72], [4.8, 1.88, 7.31], [10.8, 7.37, 1.01], [9.7, 3.74, 5.45], [5.74, 5.92, 6.56], [2.37, 6.41, 1.12], [8.8, 2.95, 9.91], [10.44, 11.15, 9.01], [9.94, 6.49, 5.94], [1.07, 0.25, 4.82], [8.29, 1.58, 4.52], [8.75, 9.38, 1.9], [2.0, 9.32, 4.77], [3.73, 8.1, 6.42]], "Pb": [[11.3, 1.91, 3.41], [5.69, 6.25, 9.98], [0.55, 7.86, 9.93], [1.53, 0.02, 8.09], [6.59, 9.19, 2.35]]}}, "density": {"method": "The volume that VASP's r²SCAN+rVV10 gave after the learned potential's quench.", "known_error": "It was 4% from the measured density (root mean square) in 45 oxide glasses and dense films.", "g_per_cm3": 4.79}, "thermal_conductivity": {"method": "Calculated by the harmonic theory of Allen and Feldman, in r²SCAN+rVV10 without spin, by our plane-wave PAW DFT code. That relaxed the cell's atoms again at its volume, to 0.003 eV/Å, and found its force constants by perturbation theory, at 500 eV and Γ. They were interpolated to 4×4×4 wavevectors, with the long-ranged forces of the Born charges. A mode's diffusivity sums its couplings to the others by the heat flux, and we gave that sum's delta function a Gaussian's standard deviation of 1 meV, which is four spacings of the lower half of the modes. The modes have Bose–Einstein statistics, and the structure is frozen at every temperature. Anharmonicity, the long free paths of sound waves, any electrons' heat and a film's interfaces are left out.", "known_error": "It usually reads low, and it failed its check on films. For about 55 bulk oxide glasses at room temperature, it gave a median 0.8 of the measured value, and 0.65 to 1.1 for eight in ten. About a quarter of those were measured as diffusivities, which we multiplied by our own heat capacities. For 19 oxide and nitride films the median was 0.8 too, but that range was 0.5 to 1.6, and it predicted the changes between one laboratory's films no better than assuming none. In–Zn and In–Ga–Zn oxides read 0.45 to 0.75, and no oxide of Hf or Zr could be checked. Other temperatures are nearly unchecked, and the cold values can be much lower still, as Si₃N₄'s was at 100 K.", "at_300_k_w_per_m_k": 0.584, "along_x_y_and_z_at_300_k_w_per_m_k": [0.57, 0.594, 0.587], "by_temperature_w_per_m_k": {"100 K": 0.363, "150 K": 0.458, "200 K": 0.515, "250 K": 0.555, "300 K": 0.584, "400 K": 0.621, "500 K": 0.644, "600 K": 0.658}}, "dielectric_response": {"method": "Perturbation theory in r²SCAN+rVV10 by our DFT code, on a shifted 2×2×2 mesh, with the ions' part from the harmonic modes at Γ. One soft mode can dominate that part in a cell.", "known_error": "These weren't themselves checked against measurements. In 356 oxide cells both constants were a median 2% above those of a method in VASP, whose static constant erred by about 25% against measured oxides. That one was 1.6 to 1.8 times too high for five of nine films with much La or Zr, and only 0.4 to 0.6 of the four highest measured constants, those of Nb₂O₅, SrTa₂O₆, LaLuO₃ and a bismuth borate.", "electronic_dielectric_constant": 3.17, "static_dielectric_constant": 9.17, "mean_born_charges_e": {"Ge": 3.45, "O": -1.82, "Pb": 2.96}}, "run_times": ["r²SCAN+rVV10 relaxation, perturbation theory with a field and Allen–Feldman sums in our DFT code (100 atoms): 846 s on 16 vCPUs (AMD EPYC)."]}